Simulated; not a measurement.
{"step": "Ru(PhEt)(chd)* → Ru(chd)* + PhEt*", "abbreviations": {"PhEt": "ethylbenzene, C8H10", "chd": "1,3-cyclohexadiene, C6H8"}, "face": "Ru(10-11)", "about": "Part of a network of reactions for the thermal atomic layer deposition of Ru on itself. The slab was cut from the crystal at rev-vdW-DF2's lattice (a = 2.711, c = 4.276 Å), and is 6.5 Å thick, with its lowest 50% of atoms held. In rev-vdW-DF2 its surface energy is 10% above that of the lowest face that was tried, (0001). In rev-vdW-DF2's tests of this slab with Cl, CO and an adatom, a finer k-mesh than the energies' moved an energy of adsorption by up to 0.02 eV (1.0%), a wider cell (where the site was the same) by 0.008 eV (0.4%), and more held layers by 0.09 eV (4.8%), where the percentages are of those energies' mean size.", "method": "Plane-wave PAW DFT in our DFT code. rev-vdW-DF2 made the structures and vibrations, from starts that learned potentials proposed, and r²SCAN+rVV10, optB88-vdW and RPBE are single points on those structures. optB88-vdW is close kin to rev-vdW-DF2, so their agreement shows little, and RPBE has no dispersion, so it binds large fragments too weakly. A star marks what is adsorbed. Each fragment is alone in its cell on a clean face, where a film that grows is crowded and rough. Energies are electronic, with no zero-point energy unless they say so. The slab is Ru96, with its lowest 48 atoms held, in a cell of 1.59 nm² by 27.5 Å, with a dipole correction. Its k-mesh is 2×2 shifted for structures and 2×2 shifted for energies, which are extrapolated from a Gaussian smearing of 0.2 eV. Each energy had a search for lower electronic states. rev-vdW-DF2's also tested for a magnet, and the other methods have spin only where it found one. Wavenumbers are with the slab held still, so by the reduced mass the stretch of a bond to one of its atoms is too low, by up to about half where that atom is much the lighter. Reactants and products are each at their lowest found, and apart, from runs that aren't among those timed here. For a metal complex that any cycle doses, a whole silane, H2, O2, O3 and N2O, that is only among the forms in which it lands from the gas. Free molecules and solids were relaxed in rev-vdW-DF2 too, in cells and meshes of their own, and each method has one cutoff for them and the slab. Atoms count as bonded within 1.22 times the sum of their covalent radii plus 0.1 Å, and hollows of different stacking aren't told apart.", "search": "The learned potential PET-MAD began 64 scans, and refined the lowest, which it also tried at 24 other places. Another learned potential climbed from 32 copies of the lowest tops. DFT tried 4 of the lowest paths, and a lower one may exist. Moves between sites and conformers are taken to be faster than the step. One calculator jumped between all these structures, which is the likely cause of any warning on its trajectory's energy.", "known_errors": ["Against 15 barriers of small molecules on Ru, Rh, Ir and NiAl, derived from measurements (three are those of functionals that match molecular beams, one of them RPBE), the mean absolute error was 0.41 eV (46% of the mean size) in rev-vdW-DF2, 0.50 (55%) in r²SCAN+rVV10, 0.35 (39%) in optB88-vdW and 0.16 (18%) in RPBE. On average rev-vdW-DF2 put the 7 from the gas 0.56 eV (77%) too low, the 5 splittings on the surface 0.29 eV (31%) too low and the 3 recombinations 0.28 eV (22%) too high. In rev-vdW-DF2, 29 differences between them of over 0.2 eV (0.87 on average) were 58% off, and 86% had the right sign. So rev-vdW-DF2 missed our pass mark (0.2 eV and 25%, with differences under 50% off and 85% right in sign). RPBE met it. Trends between faces are barely tested. No measured case had a halogen, a precursor or a large ligand, or was on Mo or a silicide.", "In all 26 whole reactions that were checked against tabulated enthalpies (of metal halides, carbonyls and RuO₄), all four methods put the way from the gaseous precursor to the film too far uphill, by a mean 1.6 to 1.9 eV a molecule (47% to 57% of the mean size). Their spread doesn't show this error, and how it's shared among the steps is unknown.", "A random 162 steps were searched again on PET-MAD alone, about three times as hard and from another seed. In rev-vdW-DF2 its top was over 0.1 eV lower (about 14% of a typical barrier) in 24, and that much higher in 11. Only 10 of the lower ones were converged saddles that lead to the products, and those were at most 0.5 eV lower.", "As a test of the program alone, VASP made r²SCAN+rVV10 single points on the same structures for 1099 steps of smaller fragments without spin. Its barriers differed from our DFT code's by a mean 0.004 eV (0.6% of their mean size), and by at most 0.03."], "outcome": "On the lowest proposed path DFT couldn't converge this step's saddle, so the barrier is only an estimate, which may be too high or too low. The top is no stationary point: DFT relaxed it with its reacting coordinates held where PET-MAD's path was highest, and with springs on any other bond within the adsorbate that was about to part. ", "reaction_energy_eV": {"rev-vdW-DF2": -3.18, "r²SCAN+rVV10": -3.48, "optB88-vdW": -3.05, "RPBE": -2.04, "range": "1.44 eV, 49% of their mean size (0.43 eV without RPBE)", "signs": "agree"}, "in_rev-vdW-DF2": {"apart": {"Ru(PhEt)(chd)*": "C to 1 Ru (×5)", "Ru(chd)*": "Ru to 5 Ru; C to 1 Ru (×3)", "PhEt*": "C to 1 Ru (×4); C to 2 Ru (×2)"}, "at_the_top": {"bonds_to_the_slab_Å": {"C9–Ru(s)": [2.22], "C10–Ru(s)": [2.24], "C12–Ru(s)": [2.16], "C16–Ru(s)": [2.16], "C18–Ru(s)": [2.25]}, "own_bonds_Å": {"C2–C6": 1.52, "C6–C9": 1.52, "C9–C10": 1.43, "Ru1–C12": 2.14, "C10–C12": 1.47, "Ru1–H13": 2.01, "C12–H13": 1.15, "Ru1–C14": 2.23, "C12–C14": 1.47, "C14–C16": 1.45, "C9–C18": 1.47, "C16–C18": 1.43, "Ru1–C20": 2.13, "Ru1–C22": 2.12, "C20–C22": 1.43, "Ru1–C24": 2.11, "C22–C24": 1.44, "C24–C26": 1.51, "C26–C29": 1.54, "Ru1–C32": 2.12, "C20–C32": 1.44, "C29–C32": 1.51}, "bader_charge_e": -0.29, "bader_charges_e": {"Ru1": 0.48, "C2": 0.02, "C6": 0.06, "C9": -0.07, "C10": -0.12, "C12": -0.28, "C14": -0.19, "C16": -0.11, "C18": -0.1, "C20": -0.11, "C22": -0.1, "C24": -0.07, "C26": 0.04, "C29": 0.05, "C32": -0.09}, "work_function_eV": {"clean": 5.2, "with_it": 4.14}, "d_band_centre_of_the_bonded_atoms_when_clean_eV": -1.37, "largest_move_of_a_slab_atom_Å": 0.18, "wavenumbers_cm-1": "5 32 45 51 67 70 80 91 115 134 143 157 232 240 246 288 334 361 388 399 416 426 463 481 499 507 558 562 592 597 691 746 751 765 774 803 805 811 835 842 850 851 865 875 915 923 938 956 983 989 995 1005 1030 1048 1050 1081 1088 1115 1117 1147 1208 1215 1236 1239 1252 1286 1291 1307 1317 1341 1352 1360 1374 1386 1400 1402 1415 1417 1427 1429 1435 2426 2678 2770 2823 2868 2892 2896 2904 2930 2971 3008 3009 3027 3041 3052 3058 3069 3083"}}, "notes": ["Ru(PhEt)(chd)* is taken as it lands from the gas, with no full bond from its Ru to the slab. A form with one may be much lower, and may be the one in which it lands on another face.", "Whatever has over nine atoms other than H is in a wider cell than the rest. Each energy is taken against its own cell's clean slab."], "doubts": ["Some of these results are doubtful; see the notes after them."], "notes_on_the_results": {"doubts": ["Ru(chd)* has a ring that lies on the slab, and holds its Ru by only one carbon, so it's well on the way to splitting."]}, "run_times": ["a search for a fragment's poses with the learned potential PET-MAD (129 atoms): 984 s on 16 vCPUs (AMD EPYC).", "a search for a step's saddles with the learned potential PET-MAD (129 atoms): 7,206 s on 16 vCPUs (Intel Xeon).", "rev-vdW-DF2 search for a saddle and its ends in our DFT code, with the learned potential PET-MAD choosing the steps (129 atoms): 14,182 s on 16 vCPUs (Intel Xeon).", "rev-vdW-DF2 relaxation of a slab in our DFT code (96 atoms): 107 s on 16 vCPUs (Intel Xeon).", "rev-vdW-DF2 single point on a slab in our DFT code, with a search for lower electronic states, 3 runs (96 to 129 atoms): 41 to 787 s each on 16 vCPUs (AMD EPYC, Intel Xeon).", "r²SCAN+rVV10 single point on a slab in our DFT code, with a search for lower electronic states, 2 runs (96 to 129 atoms): 284 to 629 s each on 16 vCPUs (AMD EPYC, Intel Xeon).", "optB88-vdW single point on a slab in our DFT code, with a search for lower electronic states, 2 runs (96 to 129 atoms): 58 to 276 s each on 16 vCPUs (AMD EPYC, Intel Xeon).", "RPBE single point on a slab in our DFT code, with a search for lower electronic states, 2 runs (96 to 129 atoms): 48 to 203 s each on 16 vCPUs (AMD EPYC, Intel Xeon).", "searches for saddles and their ends with a learned potential, and not DFT (129 atoms): 45 s on one shared H100.", "rev-vdW-DF2 force constants of an adsorbate by finite differences in our DFT code, 6 runs (129 atoms): 1,063 to 6,058 s each on 16 vCPUs (AMD EPYC, Intel Xeon)."]}